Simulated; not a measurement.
{"series": "Al adatoms on Cu(110), under strain", "what_changes": "the biaxial strain", "about": "These values are gathered from the members' own records, and the series may have further members that aren't given here. A pair of members is compared in the methods that have both. The methods disagree on it if two put it in opposite orders, each by more than any stated margin, and it's otherwise too close to tell if one is within that margin. Signs are counted likewise. A percentage is null where the mean size is within the margin. Agreement between methods doesn't show that they're right.", "quantities": [{"quantity": "barrier for hopping, in the easiest direction, in eV", "methods_and_checks": [{"for": ["3% of biaxial compression", "1.5% of biaxial compression", "1.5% of biaxial tension", "3% of biaxial tension"], "about": "Plane-wave PAW in the DFT code. Sites and paths were searched on a learned potential that was corrected to each member's first method, and were converged in every semilocal one, while any hybrid's values are single points. A barrier for hopping is the highest saddle on the lowest route that was found from the adatom's lowest site to a copy of it, less that site's energy. On flat faces, mostly of metals, r²SCAN+rVV10's barriers have a median error of 26% against 87 measurements, which misses our mark of 20%. No strained, capped, alloyed or partly covered metal was among them."}, {"for": ["no strain"], "about": "Plane-wave PAW in the DFT code. Sites and paths were searched on a learned potential that was corrected to each member's first method, and were converged in every semilocal one, while any hybrid's values are single points. A barrier for hopping is the highest saddle on the lowest route that was found from the adatom's lowest site to a copy of it, less that site's energy. On flat faces, mostly of metals, r²SCAN+rVV10's barriers have a median error of 26% against 87 measurements, which misses our mark of 20%."}], "members": [{"member": "3% of biaxial compression", "note": "Its own record lists a doubt, and the adatom is only metastable on the surface.", "r²SCAN+rVV10": 0.148, "PBEsol": 0.15}, {"member": "1.5% of biaxial compression", "r²SCAN+rVV10": 0.246, "PBEsol": 0.249, "RPBE": 0.226}, {"member": "no strain", "r²SCAN+rVV10": 0.229, "PBEsol": 0.232, "RPBE": 0.214}, {"member": "1.5% of biaxial tension", "r²SCAN+rVV10": 0.197, "PBEsol": 0.203, "RPBE": 0.191}, {"member": "3% of biaxial tension", "note": "Its own record lists a doubt, and the adatom is only metastable on the surface. A rearranged structure has an adsorption energy of -4.42 eV in r²SCAN+rVV10.", "r²SCAN+rVV10": 0.162, "PBEsol": 0.169, "RPBE": 0.163}], "agreement": {"margin": 0.02, "all methods": {"on_each_member's_sign": {"agree": 5, "disagree": 0}, "on_each_pair's_order": {"agree": 8, "disagree": 0, "too_close_to_tell": 2}}, "PBEsol against r²SCAN+rVV10": {"on_each_member's_sign": {"agree": 5, "disagree": 0}, "on_each_pair's_order": {"agree": 8, "disagree": 0, "too_close_to_tell": 2}, "mean_difference": 0.0042, "mean_absolute_difference_as_percent_of_the_mean_size": 2.1, "mean_absolute_difference_in_changes_between_members_as_percent_of_their_mean_size": 4.9}, "RPBE against r²SCAN+rVV10": {"on_each_member's_sign": {"agree": 4, "disagree": 0}, "on_each_pair's_order": {"agree": 5, "disagree": 0, "too_close_to_tell": 1}, "mean_difference": -0.01, "mean_absolute_difference_as_percent_of_the_mean_size": 5.0, "mean_absolute_difference_in_changes_between_members_as_percent_of_their_mean_size": 25.4}}}, {"quantity": "barrier for hopping, in any other direction, in eV", "methods_and_checks": [{"for": ["3% of biaxial compression", "1.5% of biaxial compression", "1.5% of biaxial tension", "3% of biaxial tension"], "about": "Plane-wave PAW in the DFT code. Sites and paths were searched on a learned potential that was corrected to each member's first method, and were converged in every semilocal one, while any hybrid's values are single points. A barrier for hopping is the highest saddle on the lowest route that was found from the adatom's lowest site to a copy of it, less that site's energy. On flat faces, mostly of metals, r²SCAN+rVV10's barriers have a median error of 26% against 87 measurements, which misses our mark of 20%. No strained, capped, alloyed or partly covered metal was among them."}, {"for": ["no strain"], "about": "Plane-wave PAW in the DFT code. Sites and paths were searched on a learned potential that was corrected to each member's first method, and were converged in every semilocal one, while any hybrid's values are single points. A barrier for hopping is the highest saddle on the lowest route that was found from the adatom's lowest site to a copy of it, less that site's energy. On flat faces, mostly of metals, r²SCAN+rVV10's barriers have a median error of 26% against 87 measurements, which misses our mark of 20%."}], "members": [{"member": "3% of biaxial compression", "note": "Its own record lists a doubt, and the adatom is only metastable on the surface.", "r²SCAN+rVV10": 1.24, "PBEsol": 1.241, "RPBE": 1.07}, {"member": "1.5% of biaxial compression", "r²SCAN+rVV10": 1.171, "PBEsol": 1.173, "RPBE": 1.017}, {"member": "no strain", "r²SCAN+rVV10": 1.136, "PBEsol": 1.142, "RPBE": 0.988}, {"member": "1.5% of biaxial tension", "r²SCAN+rVV10": 1.133, "PBEsol": 1.139, "RPBE": 0.971}, {"member": "3% of biaxial tension", "note": "Its own record lists a doubt, and the adatom is only metastable on the surface. A rearranged structure has an adsorption energy of -4.42 eV in r²SCAN+rVV10.", "r²SCAN+rVV10": 1.127, "PBEsol": 1.132, "RPBE": 0.964}], "agreement": {"margin": 0.02, "all methods": {"on_each_member's_sign": {"agree": 5, "disagree": 0}, "on_each_pair's_order": {"agree": 7, "disagree": 0, "too_close_to_tell": 3}}, "PBEsol against r²SCAN+rVV10": {"on_each_member's_sign": {"agree": 5, "disagree": 0}, "on_each_pair's_order": {"agree": 7, "disagree": 0, "too_close_to_tell": 3}, "mean_difference": 0.004, "mean_absolute_difference_as_percent_of_the_mean_size": 0.3, "mean_absolute_difference_in_changes_between_members_as_percent_of_their_mean_size": 5.3}, "RPBE against r²SCAN+rVV10": {"on_each_member's_sign": {"agree": 5, "disagree": 0}, "on_each_pair's_order": {"agree": 7, "disagree": 0, "too_close_to_tell": 3}, "mean_difference": -0.159, "mean_absolute_difference_as_percent_of_the_mean_size": 13.7, "mean_absolute_difference_in_changes_between_members_as_percent_of_their_mean_size": 20.1}}}, {"quantity": "barrier for exchange with a surface atom, in eV", "methods_and_checks": [{"for": ["3% of biaxial compression", "1.5% of biaxial compression", "1.5% of biaxial tension", "3% of biaxial tension"], "about": "Plane-wave PAW in the DFT code. Sites and paths were searched on a learned potential that was corrected to each member's first method, and were converged in every semilocal one, while any hybrid's values are single points. In an exchange the adatom takes a surface atom's place, and that atom becomes the adatom. On flat faces, mostly of metals, r²SCAN+rVV10's barriers have a median error of 26% against 87 measurements, which misses our mark of 20%. No strained, capped, alloyed or partly covered metal was among them."}, {"for": ["no strain"], "about": "Plane-wave PAW in the DFT code. Sites and paths were searched on a learned potential that was corrected to each member's first method, and were converged in every semilocal one, while any hybrid's values are single points. In an exchange the adatom takes a surface atom's place, and that atom becomes the adatom. On flat faces, mostly of metals, r²SCAN+rVV10's barriers have a median error of 26% against 87 measurements, which misses our mark of 20%."}], "members": [{"member": "3% of biaxial compression", "note": "Its own record lists a doubt, and the adatom is only metastable on the surface.", "r²SCAN+rVV10": 0.148, "PBEsol": 0.15, "RPBE": 0.102}, {"member": "1.5% of biaxial compression", "r²SCAN+rVV10": 0.217, "PBEsol": 0.215, "RPBE": 0.156}, {"member": "no strain", "r²SCAN+rVV10": 0.236, "PBEsol": 0.233, "RPBE": 0.179}, {"member": "1.5% of biaxial tension", "r²SCAN+rVV10": 0.222, "PBEsol": 0.222, "RPBE": 0.174}, {"member": "3% of biaxial tension", "note": "Its own record lists a doubt, and the adatom is only metastable on the surface. A rearranged structure has an adsorption energy of -4.42 eV in r²SCAN+rVV10.", "r²SCAN+rVV10": 0.194, "PBEsol": 0.192, "RPBE": 0.147}], "agreement": {"margin": 0.02, "all methods": {"on_each_member's_sign": {"agree": 5, "disagree": 0}, "on_each_pair's_order": {"agree": 6, "disagree": 0, "too_close_to_tell": 4}}, "PBEsol against r²SCAN+rVV10": {"on_each_member's_sign": {"agree": 5, "disagree": 0}, "on_each_pair's_order": {"agree": 7, "disagree": 0, "too_close_to_tell": 3}, "mean_difference": -0.001, "mean_absolute_difference_as_percent_of_the_mean_size": 0.9, "mean_absolute_difference_in_changes_between_members_as_percent_of_their_mean_size": 5.9}, "RPBE against r²SCAN+rVV10": {"on_each_member's_sign": {"agree": 5, "disagree": 0}, "on_each_pair's_order": {"agree": 6, "disagree": 0, "too_close_to_tell": 4}, "mean_difference": -0.0518, "mean_absolute_difference_as_percent_of_the_mean_size": 25.5, "mean_absolute_difference_in_changes_between_members_as_percent_of_their_mean_size": 19.6}}}, {"quantity": "adsorption energy, in eV", "methods_and_checks": ["Plane-wave PAW in the DFT code. Sites and paths were searched on a learned potential that was corrected to each member's first method, and were converged in every semilocal one, while any hybrid's values are single points. An adsorption energy is from the clean slab and the free atom, and is negative where the atom binds. Against 26 measured adsorption energies of metal atoms, nearly all on metals, r²SCAN+rVV10's median error is 26% (0.53 eV; always guessing the measured median gives 15%), and it binds too strongly in 21. That misses our mark of 10%."], "members": [{"member": "3% of biaxial compression", "note": "Its own record lists a doubt, and the adatom is only metastable on the surface.", "r²SCAN+rVV10": -4.165, "PBEsol": -4.23, "RPBE": -3.4}, {"member": "1.5% of biaxial compression", "r²SCAN+rVV10": -4.096, "PBEsol": -4.166, "RPBE": -3.344}, {"member": "no strain", "r²SCAN+rVV10": -4.079, "PBEsol": -4.15, "RPBE": -3.318}, {"member": "1.5% of biaxial tension", "r²SCAN+rVV10": -4.088, "PBEsol": -4.162, "RPBE": -3.321}, {"member": "3% of biaxial tension", "note": "Its own record lists a doubt, and the adatom is only metastable on the surface. A rearranged structure has an adsorption energy of -4.42 eV in r²SCAN+rVV10.", "r²SCAN+rVV10": -4.108, "PBEsol": -4.188, "RPBE": -3.348}], "agreement": {"margin": 0.02, "all methods": {"on_each_member's_sign": {"agree": 5, "disagree": 0}, "on_each_pair's_order": {"agree": 5, "disagree": 0, "too_close_to_tell": 5}}, "PBEsol against r²SCAN+rVV10": {"on_each_member's_sign": {"agree": 5, "disagree": 0}, "on_each_pair's_order": {"agree": 5, "disagree": 0, "too_close_to_tell": 5}, "mean_difference": -0.072, "mean_absolute_difference_as_percent_of_the_mean_size": 1.8, "mean_absolute_difference_in_changes_between_members_as_percent_of_their_mean_size": 17.7}, "RPBE against r²SCAN+rVV10": {"on_each_member's_sign": {"agree": 5, "disagree": 0}, "on_each_pair's_order": {"agree": 5, "disagree": 0, "too_close_to_tell": 5}, "mean_difference": 0.761, "mean_absolute_difference_as_percent_of_the_mean_size": 18.5, "mean_absolute_difference_in_changes_between_members_as_percent_of_their_mean_size": 18.2}}}]}